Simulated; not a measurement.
{"formula": "FrRb7O3", "space_group": "P3m1", "property": "band gap", "method": {"name": "HSE06, without phonons or spin–orbit coupling, but for the values that name the coupling", "program": "dft", "known_error": "In our tests HSE06 closed several narrow gaps, of up to 0.3 eV, and an optical one of 0.75 eV. A zero can also be false where the real crystal has a lower symmetry."}, "notes": ["The calculation keeps the crystal's symmetry, so it could miss a gap that needs orbitals or charges to order, or atoms to pair.", "The remaining notes are on the crystal's structure and ground state.", "Nearly all the compounds of Fr from which the hull is built are copies of like elements' compounds, so a missing competing phase is likelier than usual."], "caution": "The crystal's structure or ground state is in some doubt; see the notes after the results.", "values": {"band_gap_eV": 0.0, "band_gap_with_spin_orbit_eV": 0.0}, "structure": {"cell": {"a": 8.368, "c": 7.793}, "sites": [["Fr", "1a", 0, 0, 0], ["Rb", "1b", "1/3", "2/3", 0.4035], ["Rb", "3d", 0.4848, 0.5152, 0.0351], ["Rb", "3d", 0.8495, 0.1505, 0.403], ["O", "3d", 0.1663, 0.8337, 0.2181]], "relaxed_in": "r²SCAN+rVV10", "starting_structure": "a guess, made by putting other elements into another crystal's structure, with its cell estimated from like compounds, by learned potentials and a fit to DFT's volumes"}, "ground_state": {"method": "r²SCAN+rVV10", "program": "dft", "energy_above_hull_meV_per_atom": 33, "band_gap_eV": 0.0, "band_gap_with_spin_orbit_eV": 0.0, "magnetic_order": "none"}, "notes_on_the_results": {"notes": ["The valence and conduction bands overlap, by at least 0.25 eV.", "When HSE06 is made self-consistent with spin–orbit coupling, any gap is still under 0.05 eV.", "The remaining notes are on the crystal's structure and ground state.", "The ground state's bands, in r²SCAN+rVV10, touch or overlap only slightly, and that functional can close a real gap."]}, "run_times": {"this_property": ["HSE06 single point (11 atoms, 48 k-points): 29 s on 32 vCPUs (Intel Xeon).", "HSE06+SOC single point (11 atoms, 48 k-points): 46 min on 32 vCPUs (Intel Xeon).", "Together these used 25 vCPU-hours."]}}